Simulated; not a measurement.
{"formula": "HfRhPd2", "space_group": "P4/mmm", "property": "orbital make-up of the electronic states", "method": {"name": "r²SCAN, with Löwdin's projections of the states", "program": "our DFT code", "known_error": "In our tests on 61 crystals, our DFT code and VASP agreed within 0.05 eV on a centre and 1 point on a share nine times in ten, but another choice of orbitals often changes a share by 10 to 60% of itself, and typically moves a centre by 0.1 eV, or by 0.3 for an early metal's d and 0.7 for a metal's p."}, "notes": ["Our DFT code projects the states on free atoms' orbitals, made orthogonal by Löwdin's method, and our own script averages over energy, so counts and shares are approximate.", "A shell's centre is the mean energy of the middle 80% of its filled states, over all its element's atoms, and its marks are the means around their 10% and 90% points. Its count includes its share of the bonds, so a formally empty shell has one too.", "Energies are from the Fermi level, and states are counted down to −12 eV, or −17 for Hf 5d. A shell may have gaps between its marks, so its centre is a mean and needn't be a level. Weight in a distant band can pull a mark far out, and the centre too.", "Densities of states are of both spins, and are converged to about 5%, except beside narrow peaks and in dips. Those at the Fermi level are averaged over about 0.1 eV, so beside a steep edge they take in its tail.", "The rest of the states lies in shells that aren't named, such as most elements' outer s, or in no orbital, as between the atoms. Most metals' empty p shells aren't projected on, so their neighbours' counts and shares take in part of that weight.", "These states are calculated without spin–orbit coupling, which would split Hf 5d."], "values": {"filled_shells": {"Hf 5d": {"electrons_per_atom": 2.8, "centre_eV": -2.95, "lower_mark_eV": -5.0, "upper_mark_eV": -0.6}, "Rh 4d": {"electrons_per_atom": 8.4, "centre_eV": -2.2, "lower_mark_eV": -4.5, "upper_mark_eV": -0.5}, "Pd 4d": {"electrons_per_atom": 9.2, "centre_eV": -3.18, "lower_mark_eV": -4.9, "upper_mark_eV": -1.1}}, "states_at_the_fermi_level_per_eV_per_atom": 0.73, "mean_states_per_eV_per_atom_in_ranges_from_the_fermi_level": {"−1.5 to 0 eV": 1.1, "−0.3 to 0 eV": 0.99, "0 to 0.3 eV": 0.45, "0 to 1.5 eV": 0.16}, "shares_at_the_fermi_level_percent": {"Rh 4d": 40, "Pd 4d": 39, "Hf 5d": 10, "the rest": 11}, "states_at_the_fermi_level_per_eV_per_atom_of_its_element": {"Hf 5d": 0.29, "Rh 4d": 1.18, "Pd 4d": 0.56}}, "structure": {"cell": {"a": 3.92, "c": 4.036}, "sites": [["Hf", "1a", 0, 0, 0], ["Rh", "1c", 0.5, 0.5, 0], ["Pd", "2e", 0, 0.5, 0.5]], "relaxed_in": "r²SCAN", "starting_structure": "a calculated one from the Alexandria database"}, "ground_state": {"method": "r²SCAN", "program": "our DFT code", "energy_above_hull_meV_per_atom": 29, "magnetic_order": "none"}, "notes_on_the_results": {"notes": ["Within 1.5 eV of the Fermi level the density of states, per eV and atom and averaged over about 0.1 eV, is highest (1.47) at the lower end of that range. Within 1.5 eV of the Fermi level it is lowest (0.034) at +1.10 eV."]}, "run_times": {"this_property": ["Our DFT code, r²SCAN single point with density of states (4 atoms, 9×9×9 k-mesh, 4,624-point k-mesh for the density of states): 17 s on 4 vCPUs (AMD EPYC)."]}}